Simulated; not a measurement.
{"formula": "Sr4La2MgRu2O12", "space_group": "P4/nmm", "property": "relaxed structure and formation energy", "method": {"name": "r²SCAN", "program": "dft", "known_error": "On oxides and halides in our tests, it missed measured formation enthalpies by 0.07 eV per atom and volumes by 1% on average. Its competing phases and elements may have used any of our builds. Put on one zero, their energies agreed within 0.13 meV per atom in nine of ten, but about one magnetic run in fifty ended in another state."}, "notes": ["A learned potential took the relaxation's first steps, and DFT finished it. No distortion of lower symmetry was looked for, except any that an order of spins or orbitals brings, so the crystal may be unstable against one.", "The hull is built from a list of measured and predicted phases of these elements, in the same method. Most of those were relaxed by a learned potential and then loosely by DFT, which in a few left the potential's cell as it was.", "In our tests the cohesive energies of 22 transition metals missed by 0.4 eV per atom on average, and a compound carries its elements' errors in proportion.", "The states at the Fermi level are averaged over about 0.1 eV.", "A label such as Sr1 counts that element's sites, in the structure's order.", "Without a U, r²SCAN can turn an insulating oxide or halide with moments into a metal.", "The calculation leaves out spin–orbit coupling, which is strong on Ru, and can change or remove the moments, and with them the order and any gap.", "r²SCAN can give a metal moments that are too large, or that the real one lacks, and can choose the wrong order."], "caution": "Some of these results are doubtful; see the notes after them.", "values": {"formation_energy_eV_per_atom": -2.706, "energy_above_hull_meV_per_atom": 35, "cohesive_energy_eV_per_atom": 5.73, "band_gap_eV": 0.0, "states_at_fermi_level_per_eV_per_atom": 0.14, "unenhanced_sommerfeld_coefficient_mJ_per_K2_per_mol_of_atoms": 0.33, "density_g_per_cm3": 6.07, "volume_Å3_per_atom": 13.64, "magnetic_order": "ferromagnetic", "kind_of_order_is_decided_in_this_method": false, "net_moment_μB_per_formula_unit": 4.0, "dimensions_of_bonding": 3, "is_polar": false, "nearest_neighbours_Å": {"Mg–O": 1.94, "Ru–O": 1.94, "La–O": 2.33, "Sr–O": 2.34}, "neighbours": {"Sr1, Sr2 and Sr4": "9 O at 2.44 to 2.76 Å", "Sr3": "9 O (1 at 2.34, 4 at 2.67 and 4 at 2.76 Å)", "La1 and La2": "9 O at 2.33 to 2.79 Å", "Mg": "6 O (4 at 1.94, 1 at 2.14 and 1 at 2.25 Å) [MgO₆ octahedron, uneven bonds]", "Ru1 and Ru2": "6 O at 1.94 to 2.08 Å [RuO₆ octahedron]", "O1, O5 and O6": "1 Ru at 2.05 Å and 5 Sr (1 at 2.44 and 4 at 2.76 Å)", "O2": "1 Ru at 2.08 Å, 1 La at 2.50 Å and 4 Sr at 2.76 Å", "O3": "1 Mg at 2.25 Å and 5 La (1 at 2.33 and 4 at 2.79 Å)", "O4": "1 Mg at 2.14 Å, 1 Sr at 2.34 Å and 4 La at 2.78 Å", "O7 and O8": "2 Ru at 1.94 Å (179 to 180° apart) and 4 Sr at 2.67 to 2.69 Å", "O9": "2 Mg at 1.94 Å (179° apart) and 4 La at 2.60 Å"}, "shortest_distances_of_other_pairs_Å": {"La–Mg": 3.24, "Sr–Ru": 3.29, "La–La": 3.45, "Sr–Sr": 3.67, "Mg–Mg": 3.89, "Ru–Ru": 3.89, "Sr–La": 3.9}, "lowest_mixture_of_other_formulas": [{"formula": "Sr6MgRu2O12", "space_group": "C2/m", "share_of_atoms": 0.6, "formation_energy_eV_per_atom": -2.546, "structure_is_by_analogy": true}, {"formula": "La2O3", "space_group": "P-3m1", "share_of_atoms": 0.191, "formation_energy_eV_per_atom": -3.683, "structure_is_from": "the Materials Project"}, {"formula": "SrLaMgRuO6", "space_group": "Pc", "share_of_atoms": 0.191, "formation_energy_eV_per_atom": -2.689, "structure_is_from": "the Materials Project"}, {"formula": "Ru", "share_of_atoms": 0.019}], "energy_above_that_mixture_meV_per_atom": 35}, "structure": {"origin_choice": 2, "cell": {"a": 3.887, "c": 37.934}, "sites": [["Sr", "2c", 0.25, 0.25, 0.0348], ["Sr", "2c", 0.25, 0.25, 0.1326], ["Sr", "2c", 0.25, 0.25, 0.7012], ["Sr", "2c", 0.25, 0.25, 0.798], ["La", "2c", 0.25, 0.25, 0.3717], ["La", "2c", 0.25, 0.25, 0.4626], ["Mg", "2c", 0.25, 0.25, 0.5832], ["Ru", "2c", 0.25, 0.25, 0.251], ["Ru", "2c", 0.25, 0.25, 0.9164], ["O", "2c", 0.25, 0.25, 0.1969], ["O", "2c", 0.25, 0.25, 0.3057], ["O", "2c", 0.25, 0.25, 0.524], ["O", "2c", 0.25, 0.25, 0.6395], ["O", "2c", 0.25, 0.25, 0.8623], ["O", "2c", 0.25, 0.25, 0.9705], ["O", "4f", 0.75, 0.25, 0.0836], ["O", "4f", 0.75, 0.25, 0.2505], ["O", "4f", 0.75, 0.25, 0.4172]], "relaxed_in": "r²SCAN", "before_relaxation": {"source": "a calculated one from the Materials Project", "space_group": "C2/m", "cell": {"a": 5.504, "b": 5.501, "c": 37.927, "beta": 90.03}, "sites": [["Sr", "4i", 0.2495, 0, 0.2009], ["Sr", "4i", 0.2491, 0, 0.2977], ["Sr", "4i", 0.25, 0, 0.5349], ["Sr", "4i", 0.2505, 0, 0.6326], ["La", "4i", 0.2477, 0, 0.9627], ["La", "4i", 0.2592, 0, 0.872], ["Mg", "4i", 0.2507, 0, 0.0831], ["Ru", "4i", 0.2497, 0, 0.4163], ["Ru", "4i", 0.2507, 0, 0.7513], ["O", "4i", 0.2486, 0, 0.0239], ["O", "4i", 0.2499, 0, 0.3622], ["O", "4i", 0.2495, 0, 0.4704], ["O", "4i", 0.2496, 0, 0.8061], ["O", "4i", 0.2512, 0, 0.697], ["O", "4i", 0.2661, 0, 0.1392], ["O", "8j", 0.0002, 0.25, 0.5837], ["O", "8j", 0.0007, 0.2496, 0.0826], ["O", "8j", 0.0011, 0.2503, 0.7508]]}}, "notes_on_the_results": {"notes": ["The crystal's relaxation began in space group C2/m with 42 atoms in the primitive cell, and ended within 0.03 Å of the higher symmetry of space group P4/nmm.", "Through their 9 O, Sr1, Sr2 and Sr4 each share faces with 5 Sr and 4 Ru, edges with 4 Sr, and corners with 8 Sr and 1 Ru. Through its 9 O, Sr3 shares faces with 5 Sr and 4 Ru, edges with 4 La, and corners with 8 Sr and 1 Mg. Through its 9 O, La1 shares faces with 5 La and 4 Mg, edges with 4 Sr, and corners with 8 La and 1 Ru. Through its 9 O, La2 shares faces with 5 La and 4 Mg, edges with 4 La, and corners with 8 La and 1 Mg. Through its 6 O, Mg shares faces with 8 La, and corners with 1 Sr, 1 La and 4 Mg (Mg–O–Mg 179°). Through its 6 O, Ru1 shares faces with 8 Sr, and corners with 1 Sr, 1 La and 4 Ru (Ru–O–Ru 179°). Through its 6 O, Ru2 shares faces with 8 Sr, and corners with 2 Sr and 4 Ru (Ru–O–Ru 180°).", "The formation energy is relative to fcc Sr (ferromagnetic in r²SCAN, unlike the real metal; the moments lower that metal by about 8 meV per Sr atom), double hcp La, hcp Mg, hcp Ru and O₂ molecules.", "Another structure of this formula, one from the Materials Project in space group C2/m, is level with the crystal, and has nearly the same volume.", "The magnetic order is undecided, since the lowest states are too close to rank with confidence."]}, "run_times": {"relaxation_and_ground_state": ["The learned potential PET-MAD, first guess at the structure, which DFT may not use (42 atoms): 18 s on 4 vCPUs (AMD EPYC).", "r²SCAN single point, 15 runs: from 18 s (42 atoms, 60 k-points, light settings) to 84 s (84 atoms, 60 k-points, spin-polarised, light settings) on 16 vCPUs (AMD EPYC), summing to 13 min.", "r²SCAN relaxation, 10 runs: from 96 s (42 atoms, 100 k-points, 10 steps) to 9.8 min (84 atoms, 100 k-points, spin-polarised, 9 steps) on 16 vCPUs (AMD EPYC), summing to 39 min.", "r²SCAN single point with band energies, 2 runs (42 atoms, 270 k-points, spin-polarised): 1.9 min (bands at 20 k-points) and 3.9 min (bands at 128 k-points) on 16 vCPUs (AMD EPYC).", "Together these used 15 vCPU-hours."]}}